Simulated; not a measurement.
{"series": "A film of tetragonal (P4mm) PbTiO₃ (001), 25 cation planes thick, ending in PbO, at the polar bulk's lattice, between two like electrodes", "what_changes": "both electrodes", "about": "These values are gathered from the members' own records, and the series may have further members that aren't given here. A pair of members is compared in the methods that have both. The methods disagree on it if two put it in opposite orders, each by more than any stated margin, and it's otherwise too close to tell if one is within that margin. Signs are counted likewise. A percentage is null where the mean size is within the margin. Agreement between methods doesn't show that they're right.", "quantities": [{"quantity": "the electron barrier at the top electrode, with the polarisation pointing towards it, with HSE06's band edges, in eV", "methods_and_checks": ["Each is a shorted, periodic stack at 0 K, relaxed in r²SCAN+rVV10 in VASP from one domain, with interfaces that the learned potential PET-MAD proposed. The other methods are single points on that structure. The electrodes are strained onto the film, by amounts and in cells that can differ between members. An alloy is one ordered arrangement. A stack with an electrode of pure Fe, Co or Ni has collinear spin, and any other has no spin, even if it's magnetic. A barrier is the distance from the Fermi level to the film's band edge, extrapolated to its outermost cations along the straight line of the electrostatic potential at its middle's atoms, whose slope is the field. In a polar (001) fluorite that line is fitted with a tail from each face, which falls to 31% a plane, so its field is the one that the middle would have without the faces' distortions. The values with HSE06's edges are r²SCAN+rVV10's, moved by HSE06's shift of the edge in the film's bulk, so for one bulk their changes are r²SCAN+rVV10's own. These ideal interfaces miss our marks against measured ones, which are rough, oxidised and full of defects. Our 52 barriers with HSE06's edges are a mean of 0.6 eV (28%) off, counting three that we couldn't calculate as wholly wrong, and their changes between electrodes 0.47 eV (94%), with 71% of signs right. In GaN the Fermi level always came out too near the valence band, by up to 1.2 eV. In our own tests, HSE06 in the whole stack differed from its edges alone by a mean of 0.15 eV, and by up to 0.7 (25%). An electrode twice as thick moved two stacks' barriers by up to 0.07 eV (3%), and Quantum ESPRESSO matched VASP's PBEsol barriers to a mean of 0.01 eV (under 1%). Faces of nearly the same energy can have very different barriers, and the search can miss a lower one. Between HfO₂, Hf₀.₅Zr₀.₅O₂ and ZrO₂ on one electrode, beyond the usual shift between those films, 30% of the barriers differed by over 0.25 eV (14% of their mean), and the worst by 2.5 eV, which can reverse the change on switching. So such a difference may come from the face that was found, and not from the film or electrode."], "members": [{"member": "Pt(001)", "note": "Its cell has 15 Å², with an electrode strained by up to 1%.", "HSE06's edges on r²SCAN+rVV10's line-up": 1.43}, {"member": "RuO₂-ended SrRuO₃(001)", "note": "Its cell has 15 Å², with an electrode strained by up to 1%. It has doubts on the k-mesh, spin and carriers that may spill into the film in r²SCAN+rVV10.", "HSE06's edges on r²SCAN+rVV10's line-up": 0.49}]}, {"quantity": "the electron barrier at the top electrode, with the polarisation pointing towards it, in eV", "methods_and_checks": ["Each is a shorted, periodic stack at 0 K, relaxed in r²SCAN+rVV10 in VASP from one domain, with interfaces that the learned potential PET-MAD proposed. The other methods are single points on that structure. The electrodes are strained onto the film, by amounts and in cells that can differ between members. An alloy is one ordered arrangement. A stack with an electrode of pure Fe, Co or Ni has collinear spin, and any other has no spin, even if it's magnetic. A barrier is the distance from the Fermi level to the film's band edge, extrapolated to its outermost cations along the straight line of the electrostatic potential at its middle's atoms, whose slope is the field. In a polar (001) fluorite that line is fitted with a tail from each face, which falls to 31% a plane, so its field is the one that the middle would have without the faces' distortions. These ideal interfaces miss our marks against measured ones, which are rough, oxidised and full of defects. Our 52 barriers with HSE06's edges are a mean of 0.6 eV (28%) off, counting three that we couldn't calculate as wholly wrong, and their changes between electrodes 0.47 eV (94%), with 71% of signs right. In GaN the Fermi level always came out too near the valence band, by up to 1.2 eV. In our own tests, HSE06 in the whole stack differed from its edges alone by a mean of 0.15 eV, and by up to 0.7 (25%). An electrode twice as thick moved two stacks' barriers by up to 0.07 eV (3%), and Quantum ESPRESSO matched VASP's PBEsol barriers to a mean of 0.01 eV (under 1%). Faces of nearly the same energy can have very different barriers, and the search can miss a lower one. Between HfO₂, Hf₀.₅Zr₀.₅O₂ and ZrO₂ on one electrode, beyond the usual shift between those films, 30% of the barriers differed by over 0.25 eV (14% of their mean), and the worst by 2.5 eV, which can reverse the change on switching. So such a difference may come from the face that was found, and not from the film or electrode."], "members": [{"member": "Pt(001)", "note": "Its cell has 15 Å², with an electrode strained by up to 1%.", "r²SCAN+rVV10": 0.91, "PBEsol": 0.73, "LDA": 0.66, "RPBE": 0.74, "TASK": 1.1}, {"member": "RuO₂-ended SrRuO₃(001)", "note": "Its cell has 15 Å², with an electrode strained by up to 1%. It has doubts on the k-mesh, spin and carriers that may spill into the film in r²SCAN+rVV10.", "r²SCAN+rVV10": -0.03, "PBEsol": -0.15, "LDA": -0.16, "RPBE": -0.13, "TASK": 0.05}], "agreement": {"margin": 0.05, "all methods": {"on_each_member's_sign": {"agree": 1, "disagree": 0, "too_close_to_tell": 1}, "on_each_pair's_order": {"agree": 1, "disagree": 0}}, "PBEsol against r²SCAN+rVV10": {"on_each_member's_sign": {"agree": 1, "disagree": 0, "too_close_to_tell": 1}, "on_each_pair's_order": {"agree": 1, "disagree": 0}, "mean_difference": -0.15, "mean_absolute_difference_as_percent_of_the_mean_size": 31.9, "mean_absolute_difference_in_changes_between_members_as_percent_of_their_mean_size": 6.4}, "LDA against r²SCAN+rVV10": {"on_each_member's_sign": {"agree": 1, "disagree": 0, "too_close_to_tell": 1}, "on_each_pair's_order": {"agree": 1, "disagree": 0}, "mean_difference": -0.19, "mean_absolute_difference_as_percent_of_the_mean_size": 40.4, "mean_absolute_difference_in_changes_between_members_as_percent_of_their_mean_size": 12.8}, "RPBE against r²SCAN+rVV10": {"on_each_member's_sign": {"agree": 1, "disagree": 0, "too_close_to_tell": 1}, "on_each_pair's_order": {"agree": 1, "disagree": 0}, "mean_difference": -0.135, "mean_absolute_difference_as_percent_of_the_mean_size": 28.7, "mean_absolute_difference_in_changes_between_members_as_percent_of_their_mean_size": 7.4}, "TASK against r²SCAN+rVV10": {"on_each_member's_sign": {"agree": 1, "disagree": 0, "too_close_to_tell": 1}, "on_each_pair's_order": {"agree": 1, "disagree": 0}, "mean_difference": 0.135, "mean_absolute_difference_as_percent_of_the_mean_size": 28.7, "mean_absolute_difference_in_changes_between_members_as_percent_of_their_mean_size": 11.7}}}, {"quantity": "the electron barrier at the top electrode, with the polarisation pointing away from it, with HSE06's band edges, in eV", "methods_and_checks": ["Each is a shorted, periodic stack at 0 K, relaxed in r²SCAN+rVV10 in VASP from one domain, with interfaces that the learned potential PET-MAD proposed. The other methods are single points on that structure. The electrodes are strained onto the film, by amounts and in cells that can differ between members. An alloy is one ordered arrangement. A stack with an electrode of pure Fe, Co or Ni has collinear spin, and any other has no spin, even if it's magnetic. A barrier is the distance from the Fermi level to the film's band edge, extrapolated to its outermost cations along the straight line of the electrostatic potential at its middle's atoms, whose slope is the field. In a polar (001) fluorite that line is fitted with a tail from each face, which falls to 31% a plane, so its field is the one that the middle would have without the faces' distortions. The values with HSE06's edges are r²SCAN+rVV10's, moved by HSE06's shift of the edge in the film's bulk, so for one bulk their changes are r²SCAN+rVV10's own. These ideal interfaces miss our marks against measured ones, which are rough, oxidised and full of defects. Our 52 barriers with HSE06's edges are a mean of 0.6 eV (28%) off, counting three that we couldn't calculate as wholly wrong, and their changes between electrodes 0.47 eV (94%), with 71% of signs right. In GaN the Fermi level always came out too near the valence band, by up to 1.2 eV. In our own tests, HSE06 in the whole stack differed from its edges alone by a mean of 0.15 eV, and by up to 0.7 (25%). An electrode twice as thick moved two stacks' barriers by up to 0.07 eV (3%), and Quantum ESPRESSO matched VASP's PBEsol barriers to a mean of 0.01 eV (under 1%). Faces of nearly the same energy can have very different barriers, and the search can miss a lower one. Between HfO₂, Hf₀.₅Zr₀.₅O₂ and ZrO₂ on one electrode, beyond the usual shift between those films, 30% of the barriers differed by over 0.25 eV (14% of their mean), and the worst by 2.5 eV, which can reverse the change on switching. So such a difference may come from the face that was found, and not from the film or electrode."], "members": [{"member": "Pt(001)", "note": "Its cell has 15 Å², with an electrode strained by up to 1%.", "HSE06's edges on r²SCAN+rVV10's line-up": 1.78}, {"member": "RuO₂-ended SrRuO₃(001)", "note": "Its cell has 15 Å², with an electrode strained by up to 1%. It has doubts on the k-mesh, spin and carriers that may spill into the film in r²SCAN+rVV10.", "HSE06's edges on r²SCAN+rVV10's line-up": 1.89}]}, {"quantity": "the electron barrier at the top electrode, with the polarisation pointing away from it, in eV", "methods_and_checks": ["Each is a shorted, periodic stack at 0 K, relaxed in r²SCAN+rVV10 in VASP from one domain, with interfaces that the learned potential PET-MAD proposed. The other methods are single points on that structure. The electrodes are strained onto the film, by amounts and in cells that can differ between members. An alloy is one ordered arrangement. A stack with an electrode of pure Fe, Co or Ni has collinear spin, and any other has no spin, even if it's magnetic. A barrier is the distance from the Fermi level to the film's band edge, extrapolated to its outermost cations along the straight line of the electrostatic potential at its middle's atoms, whose slope is the field. In a polar (001) fluorite that line is fitted with a tail from each face, which falls to 31% a plane, so its field is the one that the middle would have without the faces' distortions. These ideal interfaces miss our marks against measured ones, which are rough, oxidised and full of defects. Our 52 barriers with HSE06's edges are a mean of 0.6 eV (28%) off, counting three that we couldn't calculate as wholly wrong, and their changes between electrodes 0.47 eV (94%), with 71% of signs right. In GaN the Fermi level always came out too near the valence band, by up to 1.2 eV. In our own tests, HSE06 in the whole stack differed from its edges alone by a mean of 0.15 eV, and by up to 0.7 (25%). An electrode twice as thick moved two stacks' barriers by up to 0.07 eV (3%), and Quantum ESPRESSO matched VASP's PBEsol barriers to a mean of 0.01 eV (under 1%). Faces of nearly the same energy can have very different barriers, and the search can miss a lower one. Between HfO₂, Hf₀.₅Zr₀.₅O₂ and ZrO₂ on one electrode, beyond the usual shift between those films, 30% of the barriers differed by over 0.25 eV (14% of their mean), and the worst by 2.5 eV, which can reverse the change on switching. So such a difference may come from the face that was found, and not from the film or electrode."], "members": [{"member": "Pt(001)", "note": "Its cell has 15 Å², with an electrode strained by up to 1%.", "r²SCAN+rVV10": 1.26, "PBEsol": 1.05, "LDA": 1.0, "RPBE": 1.09, "TASK": 1.55}, {"member": "RuO₂-ended SrRuO₃(001)", "note": "Its cell has 15 Å², with an electrode strained by up to 1%. It has doubts on the k-mesh, spin and carriers that may spill into the film in r²SCAN+rVV10.", "r²SCAN+rVV10": 1.37, "PBEsol": 1.05, "LDA": 1.0, "RPBE": 1.13, "TASK": 1.65}], "agreement": {"margin": 0.05, "all methods": {"on_each_member's_sign": {"agree": 2, "disagree": 0}, "on_each_pair's_order": {"agree": 0, "disagree": 0, "too_close_to_tell": 1}}, "PBEsol against r²SCAN+rVV10": {"on_each_member's_sign": {"agree": 2, "disagree": 0}, "on_each_pair's_order": {"agree": 0, "disagree": 0, "too_close_to_tell": 1}, "mean_difference": -0.265, "mean_absolute_difference_as_percent_of_the_mean_size": 20.2, "mean_absolute_difference_in_changes_between_members_as_percent_of_their_mean_size": 100.0}, "LDA against r²SCAN+rVV10": {"on_each_member's_sign": {"agree": 2, "disagree": 0}, "on_each_pair's_order": {"agree": 0, "disagree": 0, "too_close_to_tell": 1}, "mean_difference": -0.315, "mean_absolute_difference_as_percent_of_the_mean_size": 24.0, "mean_absolute_difference_in_changes_between_members_as_percent_of_their_mean_size": 100.0}, "RPBE against r²SCAN+rVV10": {"on_each_member's_sign": {"agree": 2, "disagree": 0}, "on_each_pair's_order": {"agree": 0, "disagree": 0, "too_close_to_tell": 1}, "mean_difference": -0.205, "mean_absolute_difference_as_percent_of_the_mean_size": 15.6, "mean_absolute_difference_in_changes_between_members_as_percent_of_their_mean_size": 63.6}, "TASK against r²SCAN+rVV10": {"on_each_member's_sign": {"agree": 2, "disagree": 0}, "on_each_pair's_order": {"agree": 1, "disagree": 0}, "mean_difference": 0.285, "mean_absolute_difference_as_percent_of_the_mean_size": 21.7, "mean_absolute_difference_in_changes_between_members_as_percent_of_their_mean_size": 9.1}}}, {"quantity": "the upward polarisation in the film's middle, as a share of the bulk's at the same strain, after relaxing from the upward state", "methods_and_checks": ["Each is a shorted, periodic stack at 0 K, relaxed in r²SCAN+rVV10 in VASP from one domain, with interfaces that the learned potential PET-MAD proposed. The other methods are single points on that structure. The electrodes are strained onto the film, by amounts and in cells that can differ between members. An alloy is one ordered arrangement. A stack with an electrode of pure Fe, Co or Ni has collinear spin, and any other has no spin, even if it's magnetic. The barriers' changes on switching also miss our mark. Eight are a mean of 0.7 eV (130%) from measured ones, which is worse than guessing no change. SrRuO₃'s screening length on BaTiO₃ is 2.1 and 3.4 times two measured ones. An electrode twice as thick moved two stacks' changes by 0.05 eV (14 and 10%). Faces of nearly the same energy can have very different barriers, and the search can miss a lower one. Between HfO₂, Hf₀.₅Zr₀.₅O₂ and ZrO₂ on one electrode, beyond the usual shift between those films, 30% of the barriers differed by over 0.25 eV (14% of their mean), and the worst by 2.5 eV, which can reverse the change on switching. So such a difference may come from the face that was found, and not from the film or electrode."], "members": [{"member": "Pt(001)", "note": "Its cell has 15 Å², with an electrode strained by up to 1%.", "r²SCAN+rVV10": 0.98}, {"member": "RuO₂-ended SrRuO₃(001)", "note": "Its cell has 15 Å², with an electrode strained by up to 1%. It has doubts on the k-mesh, spin and carriers that may spill into the film in r²SCAN+rVV10.", "r²SCAN+rVV10": 0.85}]}, {"quantity": "the top electrode's electron barrier with the polarisation pointing away from it, less that with it pointing towards it, in eV", "methods_and_checks": ["Each is a shorted, periodic stack at 0 K, relaxed in r²SCAN+rVV10 in VASP from one domain, with interfaces that the learned potential PET-MAD proposed. The other methods are single points on that structure. The electrodes are strained onto the film, by amounts and in cells that can differ between members. An alloy is one ordered arrangement. A stack with an electrode of pure Fe, Co or Ni has collinear spin, and any other has no spin, even if it's magnetic. A barrier is the distance from the Fermi level to the film's band edge, extrapolated to its outermost cations along the straight line of the electrostatic potential at its middle's atoms, whose slope is the field. In a polar (001) fluorite that line is fitted with a tail from each face, which falls to 31% a plane, so its field is the one that the middle would have without the faces' distortions. A cubic electrode on a perovskite starts from one registry in both polarities, and otherwise each polarity has its own lowest interfaces. A change in their bonding can outweigh the imperfect screening, and reverse the sign. The barriers' changes on switching also miss our mark. Eight are a mean of 0.7 eV (130%) from measured ones, which is worse than guessing no change. SrRuO₃'s screening length on BaTiO₃ is 2.1 and 3.4 times two measured ones. An electrode twice as thick moved two stacks' changes by 0.05 eV (14 and 10%). Faces of nearly the same energy can have very different barriers, and the search can miss a lower one. Between HfO₂, Hf₀.₅Zr₀.₅O₂ and ZrO₂ on one electrode, beyond the usual shift between those films, 30% of the barriers differed by over 0.25 eV (14% of their mean), and the worst by 2.5 eV, which can reverse the change on switching. So such a difference may come from the face that was found, and not from the film or electrode."], "members": [{"member": "Pt(001)", "note": "Its cell has 15 Å², with an electrode strained by up to 1%.", "r²SCAN+rVV10": 0.35, "PBEsol": 0.31, "LDA": 0.34, "RPBE": 0.35, "TASK": 0.45}, {"member": "RuO₂-ended SrRuO₃(001)", "note": "Its cell has 15 Å², with an electrode strained by up to 1%. It has doubts on the k-mesh, spin and carriers that may spill into the film in r²SCAN+rVV10.", "r²SCAN+rVV10": 1.4, "PBEsol": 1.2, "LDA": 1.16, "RPBE": 1.25, "TASK": 1.6}], "agreement": {"margin": 0.05, "all methods": {"on_each_member's_sign": {"agree": 2, "disagree": 0}, "on_each_pair's_order": {"agree": 1, "disagree": 0}}, "PBEsol against r²SCAN+rVV10": {"on_each_member's_sign": {"agree": 2, "disagree": 0}, "on_each_pair's_order": {"agree": 1, "disagree": 0}, "mean_difference": -0.12, "mean_absolute_difference_as_percent_of_the_mean_size": 13.7, "mean_absolute_difference_in_changes_between_members_as_percent_of_their_mean_size": 15.2}, "LDA against r²SCAN+rVV10": {"on_each_member's_sign": {"agree": 2, "disagree": 0}, "on_each_pair's_order": {"agree": 1, "disagree": 0}, "mean_difference": -0.125, "mean_absolute_difference_as_percent_of_the_mean_size": 14.3, "mean_absolute_difference_in_changes_between_members_as_percent_of_their_mean_size": 21.9}, "RPBE against r²SCAN+rVV10": {"on_each_member's_sign": {"agree": 2, "disagree": 0}, "on_each_pair's_order": {"agree": 1, "disagree": 0}, "mean_difference": -0.075, "mean_absolute_difference_as_percent_of_the_mean_size": 8.6, "mean_absolute_difference_in_changes_between_members_as_percent_of_their_mean_size": 14.3}, "TASK against r²SCAN+rVV10": {"on_each_member's_sign": {"agree": 2, "disagree": 0}, "on_each_pair's_order": {"agree": 1, "disagree": 0}, "mean_difference": 0.15, "mean_absolute_difference_as_percent_of_the_mean_size": 17.1, "mean_absolute_difference_in_changes_between_members_as_percent_of_their_mean_size": 9.5}}}, {"quantity": "the top electrode's effective screening length, in Å", "methods_and_checks": ["Each is a shorted, periodic stack at 0 K, relaxed in r²SCAN+rVV10 in VASP from one domain, with interfaces that the learned potential PET-MAD proposed. The other methods are single points on that structure. The electrodes are strained onto the film, by amounts and in cells that can differ between members. An alloy is one ordered arrangement. A stack with an electrode of pure Fe, Co or Ni has collinear spin, and any other has no spin, even if it's magnetic. A barrier is the distance from the Fermi level to the film's band edge, extrapolated to its outermost cations along the straight line of the electrostatic potential at its middle's atoms, whose slope is the field. In a polar (001) fluorite that line is fitted with a tail from each face, which falls to 31% a plane, so its field is the one that the middle would have without the faces' distortions. The effective screening length is ε₀ times the barrier's change on switching, over the displacement field's. A cubic electrode on a perovskite starts from one registry in both polarities, and otherwise each polarity has its own lowest interfaces. A change in their bonding can outweigh the imperfect screening, and reverse the sign. The barriers' changes on switching also miss our mark. Eight are a mean of 0.7 eV (130%) from measured ones, which is worse than guessing no change. SrRuO₃'s screening length on BaTiO₃ is 2.1 and 3.4 times two measured ones. An electrode twice as thick moved two stacks' changes by 0.05 eV (14 and 10%). Faces of nearly the same energy can have very different barriers, and the search can miss a lower one. Between HfO₂, Hf₀.₅Zr₀.₅O₂ and ZrO₂ on one electrode, beyond the usual shift between those films, 30% of the barriers differed by over 0.25 eV (14% of their mean), and the worst by 2.5 eV, which can reverse the change on switching. So such a difference may come from the face that was found, and not from the film or electrode."], "members": [{"member": "Pt(001)", "note": "Its cell has 15 Å², with an electrode strained by up to 1%.", "r²SCAN+rVV10": 0.017}, {"member": "RuO₂-ended SrRuO₃(001)", "note": "Its cell has 15 Å², with an electrode strained by up to 1%. It has doubts on the k-mesh, spin and carriers that may spill into the film in r²SCAN+rVV10.", "r²SCAN+rVV10": 0.082}]}, {"quantity": "the field along the polarisation, in MV/cm", "methods_and_checks": ["Each is a shorted, periodic stack at 0 K, relaxed in r²SCAN+rVV10 in VASP from one domain, with interfaces that the learned potential PET-MAD proposed. The other methods are single points on that structure. The electrodes are strained onto the film, by amounts and in cells that can differ between members. An alloy is one ordered arrangement. A stack with an electrode of pure Fe, Co or Ni has collinear spin, and any other has no spin, even if it's magnetic. A barrier is the distance from the Fermi level to the film's band edge, extrapolated to its outermost cations along the straight line of the electrostatic potential at its middle's atoms, whose slope is the field. In a polar (001) fluorite that line is fitted with a tail from each face, which falls to 31% a plane, so its field is the one that the middle would have without the faces' distortions. A cubic electrode on a perovskite starts from one registry in both polarities, and otherwise each polarity has its own lowest interfaces. A change in their bonding can outweigh the imperfect screening, and reverse the sign. The barriers' changes on switching also miss our mark. Eight are a mean of 0.7 eV (130%) from measured ones, which is worse than guessing no change. SrRuO₃'s screening length on BaTiO₃ is 2.1 and 3.4 times two measured ones. An electrode twice as thick moved two stacks' changes by 0.05 eV (14 and 10%). Faces of nearly the same energy can have very different barriers, and the search can miss a lower one. Between HfO₂, Hf₀.₅Zr₀.₅O₂ and ZrO₂ on one electrode, beyond the usual shift between those films, 30% of the barriers differed by over 0.25 eV (14% of their mean), and the worst by 2.5 eV, which can reverse the change on switching. So such a difference may come from the face that was found, and not from the film or electrode."], "members": [{"member": "Pt(001)", "note": "Its cell has 15 Å², with an electrode strained by up to 1%.", "r²SCAN+rVV10": -0.7, "PBEsol": -0.63, "LDA": -0.69, "RPBE": -0.7, "TASK": -0.91}, {"member": "RuO₂-ended SrRuO₃(001)", "note": "Its cell has 15 Å², with an electrode strained by up to 1%. It has doubts on the k-mesh, spin and carriers that may spill into the film in r²SCAN+rVV10.", "r²SCAN+rVV10": -2.84, "PBEsol": -2.43, "LDA": -2.36, "RPBE": -2.55, "TASK": -3.25}], "agreement": {"margin": 0.3, "all methods": {"on_each_member's_sign": {"agree": 2, "disagree": 0}, "on_each_pair's_order": {"agree": 1, "disagree": 0}}, "PBEsol against r²SCAN+rVV10": {"on_each_member's_sign": {"agree": 2, "disagree": 0}, "on_each_pair's_order": {"agree": 1, "disagree": 0}, "mean_difference": 0.24, "mean_absolute_difference_as_percent_of_the_mean_size": 13.6, "mean_absolute_difference_in_changes_between_members_as_percent_of_their_mean_size": 15.9}, "LDA against r²SCAN+rVV10": {"on_each_member's_sign": {"agree": 2, "disagree": 0}, "on_each_pair's_order": {"agree": 1, "disagree": 0}, "mean_difference": 0.245, "mean_absolute_difference_as_percent_of_the_mean_size": 13.8, "mean_absolute_difference_in_changes_between_members_as_percent_of_their_mean_size": 22.0}, "RPBE against r²SCAN+rVV10": {"on_each_member's_sign": {"agree": 2, "disagree": 0}, "on_each_pair's_order": {"agree": 1, "disagree": 0}, "mean_difference": 0.145, "mean_absolute_difference_as_percent_of_the_mean_size": 8.2, "mean_absolute_difference_in_changes_between_members_as_percent_of_their_mean_size": 13.6}, "TASK against r²SCAN+rVV10": {"on_each_member's_sign": {"agree": 2, "disagree": 0}, "on_each_pair's_order": {"agree": 1, "disagree": 0}, "mean_difference": -0.31, "mean_absolute_difference_as_percent_of_the_mean_size": 17.5, "mean_absolute_difference_in_changes_between_members_as_percent_of_their_mean_size": 9.3}}}]}